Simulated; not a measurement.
{"formula": "Li3SrFeN3", "space_group": "R-3", "property": "magnetocrystalline anisotropy and orbital moments", "method": {"name": "r²SCAN with spin–orbit coupling, in the projected form, by second variation, summed by tetrahedra", "program": "dft", "known_error": "On 20 ferromagnetic metals in our tests, given their measured structures and orders, it had the measured easy direction for 16 and the anisotropy constant within a factor of two for 10, but another order can reverse its sign. r²SCAN has no unique form for spins that can tilt. On 60 random magnets with small cells, in the DFT code but with smearing, older PAW data and coarser k-meshes, the spin–orbit part in its multicollinear form, which we trust less, differed from the projected form's by a median of 21%, and had the other sign for 6. In the projected form, second variation came within 10% of self-consistent runs for 56 of the 58 of those that had both."}, "notes": ["The anisotropy field is 2K/M, the magnetic hardness is √(K/μ₀M²), and the bound on the energy product is for a coercivity as large as that field.", "The anisotropy is for 0 K, and includes the dipolar energy. We haven't tested the orbital moments against measurements.", "The remaining notes are on the crystal's structure and ground state.", "r²SCAN can give a metal moments that are too large, or that the real one lacks, and can choose the wrong order."], "caution": "The crystal's structure or ground state is in some doubt; see the notes after the results.", "values": {"anisotropy_constant_MJ_per_m3": 0.65, "anisotropy_energy_meV_per_magnetic_atom": 0.38, "easy_axis": "c", "direction_is_clear_of_the_k_point_error": true, "anisotropy_field_T": 4.3, "magnetic_hardness_parameter": 2.4, "bound_on_the_energy_product_kJ_per_m3": 28, "spin_magnetisation_T": 0.38, "orbital_moments_μB": {"spins along c": {"Fe": -0.014, "N": 0.006}, "spins along a": {"Fe": 0.018, "N": 0.002}}}, "structure": {"cell": {"a": 5.816, "c": 19.069}, "sites": [["Li", "18f", 0.0245, 0.3918, 0.3688], ["Sr", "6c", 0, 0, 0.1628], ["Fe", "6c", 0, 0, 0.4301], ["N", "18f", 0.0056, 0.2979, 0.5908]], "relaxed_in": "r²SCAN", "starting_structure": "a calculated one, made by putting other elements into a structure from the Materials Project or the Crystallography Open Database and relaxing it with the learned potential PET-OMat"}, "ground_state": {"method": "r²SCAN", "program": "dft", "energy_above_hull_meV_per_atom": 4, "magnetic_order": "ferromagnetic"}, "notes_on_the_results": {"notes": ["Spin–orbit coupling is added to the collinear state by second variation. In r²SCAN the spin moments within atomic spheres are Fe 2.16, N 0.09 μB.", "The easy axis is c. Spins at right angles to it, along a, cost 0.376 meV per magnetic atom more, so K = 0.65 MJ/m³, to within about 0.01 from the k-points and how they are summed.", "In meV per magnetic atom, the energy along a less that along c is made of +0.374 from spin–orbit coupling in second variation with smearing, −0.014 from removing the smearing and +0.016 from the dipolar fields between the atoms (without a sample's shape). Half the change in each element's spin–orbit energy is Li +0.000, Sr −0.030, Fe +0.439, N −0.031. That splits what two elements cause together equally between them, and would add up to the first part if second order were exact.", "Orbital moments are means over a site's atoms, projected on orthogonalised (Löwdin) atomic orbitals, in second variation, and positive where parallel to the atom's spin.", "The dipolar part is summed over the spin density of the run without spin–orbit coupling. It leaves out each atom's field on itself, taking an atom to be all the points that lie nearest to it. With touching spheres as the atoms, it would be +0.027 meV per magnetic atom, in place of +0.016.", "In its projected form, r²SCAN sees the spin density only along the direction that is being tested, so a tilt of the spins away from that direction has no exchange field.", "The finest k-mesh has 1,960 points. The directions' energies are summed on it by tetrahedra, which have no smearing but converge more slowly with the k-mesh. The density, the spin and orbital moments and the elements' shares have a Gaussian smearing of 0.1 eV. The PAW data and the cutoff, of 561 eV, are the defaults of the DFT code.", "The remaining notes are on the crystal's structure and ground state.", "Without a U, r²SCAN may turn an insulating nitride with moments into a metal: in our tests HSE06 opened a gap of over 0.3 eV in 12 of 40 such metals."]}, "run_times": {"this_property": ["r²SCAN single point (16 atoms, 245 k-points, spin-polarised): 62 s on 4 vCPUs (Intel Xeon).", "NumPy and SciPy, dipolar sum over the spin density: 16 s on 4 vCPUs (Intel Xeon).", "r²SCAN single point with force-theorem magnetic anisotropy, continued from the converged state (16 atoms, 245 k-points, 1,960-point k-mesh for the non-self-consistent bands, spin-polarised): 8.5 min on 4 vCPUs (Intel Xeon).", "Together these used 39 vCPU-minutes."]}}